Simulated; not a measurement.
{"formula": "Na3InAs2", "space_group": "P2_1/c", "property": "relaxed structure and formation energy", "method": {"name": "r²SCAN", "program": "dft", "known_error": "On compounds other than oxides and halides in our tests, it missed measured formation enthalpies by 0.06 eV per atom and volumes by 1.6% on average. Its competing phases and elements may have used any of our builds. Put on one zero, their energies agreed within 0.13 meV per atom in nine of ten, but about one magnetic run in fifty ended in another state."}, "notes": ["A learned potential took the relaxation's first steps, and DFT finished it. No distortion of lower symmetry was looked for, except any that an order of spins or orbitals brings, so the crystal may be unstable against one.", "The hull is built from a list of measured and predicted phases of these elements, in the same method. Most of those were relaxed by a learned potential and then loosely by DFT, which in a few left the potential's cell as it was.", "A label such as Na1 counts that element's sites, in the structure's order."], "caution": "Some of these results are doubtful; see the notes after them.", "values": {"formation_energy_eV_per_atom": -0.598, "energy_above_hull_meV_per_atom": 0, "cohesive_energy_eV_per_atom": 2.49, "band_gap_eV": 0.69, "gap_is_direct": true, "least_direct_gap_eV": 0.69, "density_g_per_cm3": 3.89, "volume_Å3_per_atom": 23.75, "magnetic_order": "none", "dimensions_of_bonding": 3, "is_polar": false, "nearest_neighbours_Å": {"In–As": 2.68, "Na–As": 2.87}, "neighbours": {"Na1": "5 As at 3.01 to 3.59 Å, 3 In (1 at 3.27, 1 at 3.35 and 1 at 3.53 Å) and 5 Na at 3.35 to 3.65 Å [1 more As at 4.01 Å]", "Na2": "4 As at 2.87 to 2.95 Å, 7 Na at 3.22 to 3.50 Å and 1 In at 3.43 Å [NaAs₄ tetrahedron, angles 102 to 120°]", "Na3": "5 As at 2.94 to 3.34 Å, 3 Na (1 at 3.22, 1 at 3.44 and 1 at 3.47 Å) and 3 In (1 at 3.42, 1 at 3.50 and 1 at 3.54 Å)", "Na4 and Na6": "5 As at 3.01 to 3.48 Å, 2 In at 3.34 to 3.49 Å and 3 Na at 3.36 to 3.43 Å [more As from 4.16 Å]", "Na5": "4 As at 2.88 to 2.96 Å, 1 In at 3.35 Å and 5 Na at 3.36 to 3.47 Å [1 more In at 3.46 Å]", "In1": "4 As at 2.69 to 2.78 Å and 8 Na at 3.27 to 3.53 Å [InAs₄ tetrahedron, angles 102 to 115°]", "In2": "4 As at 2.68 to 2.74 Å, 7 Na at 3.34 to 3.62 Å and 1 In at 3.43 Å [InAs₄ tetrahedron, angles 101 to 118°]", "As1, As2 and As4": "2 In at 2.69 to 2.78 Å and 7 Na at 2.87 to 3.48 Å", "As3": "2 In at 2.68 and 2.74 Å and 7 Na at 2.88 to 3.59 Å"}, "lowest_mixture_of_other_formulas": [{"formula": "Na6InAs3", "space_group": "P2_1/m", "share_of_atoms": 0.5, "formation_energy_eV_per_atom": -0.542, "structure_is_by_analogy": true}, {"formula": "NaInAs", "space_group": "C2/m", "share_of_atoms": 0.35, "formation_energy_eV_per_atom": -0.496, "structure_is_by_analogy": true}, {"formula": "Na5As4", "space_group": "C2/m", "share_of_atoms": 0.15, "formation_energy_eV_per_atom": -0.527, "structure_is_from": "the Materials Project"}], "energy_above_that_mixture_meV_per_atom": -75}, "measured": ["Measured at an unlisted temperature: a = 9.677 Å, b = 7.547 Å, c = 15.731 Å and β = 92.60° (Cordier and Ochmann, Zeitschrift für Kristallographie 195, 105, 1991; COD 8104413). The relaxed volume is 0.7% smaller. In the measured cell, the relaxed fractional coordinates put every atom within 0.04 Å of its measured place.", "Measured: volume 23.91 Å³/atom (diffraction)."], "structure": {"cell": {"a": 9.678, "b": 7.517, "c": 15.691, "beta": 92.76}, "sites": [["Na", "4e", 0.0604, 0.0108, 0.3944], ["Na", "4e", 0.1171, 0.1524, 0.046], ["Na", "4e", 0.1783, 0.51, 0.3616], ["Na", "4e", 0.3123, 0.0303, 0.6485], ["Na", "4e", 0.373, 0.1519, 0.2966], ["Na", "4e", 0.4337, 0.5258, 0.6058], ["In", "4e", 0.1374, 0.6516, 0.7089], ["In", "4e", 0.3748, 0.6403, 0.9579], ["As", "4e", 0.093, 0.2117, 0.2255], ["As", "4e", 0.1513, 0.7372, 0.5397], ["As", "4e", 0.3722, 0.2215, 0.4767], ["As", "4e", 0.3776, 0.7406, 0.792]], "relaxed_in": "r²SCAN", "before_relaxation": {"source": "a measured one from the Crystallography Open Database", "space_group": "P2_1/c", "cell": {"a": 9.677, "b": 7.547, "c": 15.731, "beta": 92.6}, "sites": [["Na", "4e", 0.0629, 0.009, 0.3951], ["Na", "4e", 0.1173, 0.1541, 0.0472], ["Na", "4e", 0.1782, 0.5066, 0.3632], ["Na", "4e", 0.3141, 0.0323, 0.6495], ["Na", "4e", 0.3742, 0.1525, 0.2958], ["Na", "4e", 0.4324, 0.5245, 0.6058], ["In", "4e", 0.1368, 0.654, 0.71], ["In", "4e", 0.3743, 0.6398, 0.9587], ["As", "4e", 0.093, 0.2076, 0.2259], ["As", "4e", 0.1523, 0.7369, 0.5412], ["As", "4e", 0.3732, 0.2194, 0.4768], ["As", "4e", 0.3755, 0.7407, 0.7937]]}}, "notes_on_the_results": {"notes": ["With a gap as narrow as this crystal's, r²SCAN can put the wrong valley lowest, as it does in Ge.", "Through their 5 As, Na1, Na3, Na4 and Na6 each share edges with 9 Na and 3 In, and corners with 12 Na (Na–As–Na 121 to 144°) and 4 In. Through its 4 As, Na2 shares edges with 7 Na and 1 In, and corners with 10 Na (Na–As–Na 103 to 143°) and 6 In. Through its 4 As, Na5 shares edges with 6 Na and 2 In, and corners with 12 Na (Na–As–Na 103 to 143°) and 4 In. Through its 4 As, In1 shares edges with 8 Na, and corners with 12 Na and 4 In (In–As–In 110 to 128°). Through its 4 As, In2 shares edges with 7 Na and 1 In, and corners with 14 Na and 2 In (In–As–In 110 to 128°).", "The formation energy is relative to bcc Na, tetragonal In and black As (not its usual form).", "Learned potentials relaxed some other structures of this formula and put them higher, and DFT didn't calculate them, so one may still be lower. The nearest is in space group Ibam, and is estimated to lie about 35 meV per atom higher.", "The relaxed crystal is itself among the listed phases, one from the Materials Project, and the Materials Project or the COD lists a sample in its space group.", "No moments survive from a start with parallel spins.", "The band gap is direct, at Γ.", "At its size, the gap in r²SCAN is typically 20 to 40% too narrow, by our tests, and can be under half the real one."]}, "run_times": {"relaxation_and_ground_state": ["The learned potential PET-MAD, first guess at the structure, which DFT may not use (48 atoms): 21 s on 4 vCPUs (AMD EPYC).", "r²SCAN single point, 2 runs (48 atoms): 20 s (36 k-points) and 37 s (12 k-points, spin-polarised) on 16 vCPUs.", "r²SCAN relaxation (48 atoms, 18 k-points, 5 steps): 20 s on 16 vCPUs (AMD EPYC).", "r²SCAN single point with band energies, 4 runs (48 atoms, 24 k-points): from 21 s (bands at 10 k-points) to 51 s (bands at 71 k-points) on 16 vCPUs, summing to 2.1 min.", "Together these used 55 vCPU-minutes."]}}